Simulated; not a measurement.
{"formula": "Rb7O2Br3", "space_group": "I4/mmm", "property": "band gap", "method": {"name": "HSE06, without phonons or spin–orbit coupling, but for the values that name the coupling", "program": "dft", "known_error": "In our tests on 150 semiconductors to which it gave 1 to 4 eV, HSE06 missed the measured gap by 0.3 eV on average, and was up to about 1 eV too narrow in ionic ones."}, "structure": {"cell": {"a": 5.403, "c": 27.801}, "sites": [["Rb", "2a", 0, 0, 0], ["Rb", "4e", 0, 0, 0.1933], ["Rb", "8g", 0, 0.5, 0.0952], ["O", "4e", 0, 0, 0.0989], ["Br", "2b", 0, 0, 0.5], ["Br", "4e", 0, 0, 0.3189]], "relaxed_in": "r²SCAN+rVV10", "starting_structure": "a calculated one from the Open Quantum Materials Database"}, "values": {"band_gap_eV": 1.7, "gap_type": "direct", "valence_top_at": "Γ", "conduction_bottom_at": "Γ", "least_direct_gap_eV": 1.7, "band_gap_with_spin_orbit_eV": 1.7}, "ground_state": {"method": "r²SCAN+rVV10", "program": "dft", "energy_above_hull_meV_per_atom": 17, "band_gap_eV": 0.81, "magnetic_order": "none"}, "notes_on_the_results": {"notes": ["Spin–orbit coupling doesn't change the gap in r²SCAN on this structure, and so is taken not to change HSE06's."]}, "run_times": {"this_property": ["HSE06 single point with band energies (12 atoms, 49 k-points, bands at 2 k-points): 20 s on 16 vCPUs (Intel Xeon).", "r²SCAN single point, 2 runs (12 atoms): 7 s (25 k-points) and 15 s (100 k-points) on 4 vCPUs (Intel Xeon).", "r²SCAN single point with band energies (12 atoms, 64 k-points, bands at 51 k-points): 13 s on 16 vCPUs (Intel Xeon).", "r²SCAN single point with band energies (12 atoms, 64 k-points, bands at 8 k-points): 14 s on 4 vCPUs (Intel Xeon).", "r²SCAN+SOC single point with band energies (12 atoms, 49 k-points, with a search for the band edges over many further k-points): 20 s on 16 vCPUs (Intel Xeon).", "Together these used 17 vCPU-minutes.", "Of these, the runs added for a study of the band edges with spin–orbit coupling (methods run: r²SCAN, r²SCAN+SOC) used 11 vCPU-minutes.", "A calculation may also rest on runs that weren't added for it."]}}